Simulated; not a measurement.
{"formula": "BaBi6O4(PO4)4", "space_group": "P-1", "property": "spin–orbit splittings at the band edges", "method": {"name": "r²SCAN with spin–orbit coupling", "program": "dft", "known_error": "In our tests on 11 semiconductors with no atom heavier than tellurium, r²SCAN's split-off energies were typically 5% under the measured ones (in Carrier and Wei, arXiv:cond-mat/0403409), while its gaps are usually too narrow, and its spin splittings have had only one test against measurement (Sakano et al., arXiv:1205.3005)."}, "notes": ["The bands, and so the gap, were made self-consistent with spin–orbit coupling, with no atom moved.", "The crystal has an inversion, which with time reversal keeps every level twofold, so no band's spins are split.", "Coordinates of k are in the reciprocal axes of the conventional cell.", "The remaining notes are on the crystal's structure and ground state.", "With spin–orbit coupling a gap in r²SCAN is usually too narrow, so it needn't be nearer the real one than the gap without."], "structure": {"cell": {"a": 7.075, "b": 7.676, "c": 9.205, "alpha": 107.59, "beta": 92.55, "gamma": 111.82}, "sites": [["Ba", "1a", 0, 0, 0], ["Bi", "2i", 0.2011, 0.6923, 0.6705], ["Bi", "2i", 0.3268, 0.1181, 0.5082], ["Bi", "2i", 0.4378, 0.7902, 0.0833], ["P", "2i", 0.0441, 0.2714, 0.7541], ["P", "2i", 0.3533, 0.408, 0.2632], ["O", "2i", 0.041, 0.7796, 0.4182], ["O", "2i", 0.1332, 0.8209, 0.1644], ["O", "2i", 0.1386, 0.2836, 0.2879], ["O", "2i", 0.1507, 0.5006, 0.8328], ["O", "2i", 0.1985, 0.1718, 0.7582], ["O", "2i", 0.3304, 0.902, 0.8994], ["O", "2i", 0.3634, 0.3384, 0.0897], ["O", "2i", 0.3925, 0.6314, 0.3204], ["O", "2i", 0.4411, 0.9676, 0.6326], ["O", "2i", 0.4828, 0.6243, 0.6434]], "relaxed_in": "r²SCAN", "starting_structure": "a measured one from the Crystallography Open Database"}, "values": {"r²SCAN_gap_without_the_coupling_eV": 4.09, "r²SCAN_gap_with_the_coupling_eV": 3.56, "valence_top_at": "near k = (0.46, 0.19, −0.25)", "conduction_bottom_at": "near k = (−0.37, 0.21, 0.13)", "valence_spin_splitting_meV": 0, "valence_spin_splitting_coefficient_α_eV_Å": 0, "conduction_spin_splitting_meV": 0, "conduction_spin_splitting_coefficient_α_eV_Å": 0}, "ground_state": {"method": "r²SCAN", "program": "dft", "energy_above_hull_meV_per_atom": 0, "magnetic_order": "none"}, "notes_on_the_results": {"notes": ["Without the coupling, neither edge is a threefold level that lies clear of the other bands, so no split-off energy is given.", "The remaining notes are on the crystal's structure and ground state.", "Without spin–orbit coupling, a wide gap in r²SCAN of an oxide of Bi is typically within about 10% of the measured edge of absorption."]}, "run_times": {"this_property": ["r²SCAN+SOC single point with band energies (31 atoms, 24 k-points, with a search for the band edges over many further k-points): 46 s on 16 vCPUs (AMD EPYC)."]}}